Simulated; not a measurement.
{"formula": "Lu2Co3Si5", "space_group": "C2/c", "property": "orbital make-up of the electronic states", "method": {"name": "r²SCAN, with Löwdin's projections of the states", "program": "our DFT code", "known_error": "In our tests on 61 crystals, our DFT code and VASP agreed within 0.05 eV on a centre and 1 point on a share nine times in ten, but another choice of orbitals often changes a share by 10 to 60% of itself, and typically moves a centre by 0.1 eV, or by 0.3 for an early metal's d and 0.7 for a metal's p."}, "notes": ["Our DFT code projects the states on free atoms' orbitals, made orthogonal by Löwdin's method, and our own script averages over energy, so counts and shares are approximate.", "A shell's centre is the mean energy of the middle 80% of its filled states, over all its element's atoms, and its marks are the means around their 10% and 90% points. Its count includes its share of the bonds, so a formally empty shell has one too.", "Energies are from the Fermi level, and states are counted down to −12 eV, or −17 for Lu 5d and Si 3p. A shell may have gaps between its marks, so its centre is a mean and needn't be a level. Weight in a distant band can pull a mark far out, and the centre too.", "Densities of states are of both spins, and are converged to about 5%, except beside narrow peaks and in dips. Those at the Fermi level are averaged over about 0.1 eV, so beside a steep edge they take in its tail.", "The rest of the states lies in shells that aren't named, such as most elements' outer s, or in no orbital, as between the atoms. Most metals' empty p shells aren't projected on, so their neighbours' counts and shares take in part of that weight.", "The d shell of Lu is wide enough to take in part of the neighbours' states, so its weight in the filled states and at the Fermi level can be too high.", "r²SCAN puts Lu's filled 4f levels too high, so their centre is too shallow.", "These states are calculated without spin–orbit coupling, which would split Lu 4f.", "The remaining notes are on the crystal's structure and ground state.", "r²SCAN can give a metal moments that are too large, or that the real one lacks, and can choose the wrong order."], "caution": "The crystal's structure or ground state is in some doubt; see the notes after the results.", "structure": {"cell": {"a": 10.533, "b": 11.246, "c": 5.4, "beta": 118.3}, "sites": [["Lu", "8f", 0.2327, 0.1374, 0.2354], ["Co", "4e", 0, 0.5034, 0.25], ["Co", "8f", 0.098, 0.139, 0.6274], ["Si", "4e", 0, 0.0128, 0.25], ["Si", "4e", 0, 0.2712, 0.25], ["Si", "4e", 0, 0.7126, 0.25], ["Si", "8f", 0.1654, 0.402, 0.1668]], "relaxed_in": "r²SCAN", "starting_structure": "a calculated one from the Materials Project"}, "values": {"filled_shells": {"Lu 5d": {"electrons_per_atom": 2.5, "centre_eV": -3.52, "lower_mark_eV": -9.0, "upper_mark_eV": -0.7}, "Lu 4f": {"electrons_per_atom": 14.0, "centre_eV": -4.72, "lower_mark_eV": -4.8, "upper_mark_eV": -4.6}, "Co 3d": {"electrons_per_atom": 8.0, "centre_eV": -2.19, "lower_mark_eV": -4.1, "upper_mark_eV": -0.9}, "Si 3p": {"electrons_per_atom": 2.8, "centre_eV": -4.28, "lower_mark_eV": -8.6, "upper_mark_eV": -1.4}}, "states_at_the_fermi_level_per_eV_per_atom": 0.35, "mean_states_per_eV_per_atom_in_ranges_from_the_fermi_level": {"−1.5 to 0 eV": 0.65, "−0.3 to 0 eV": 0.35, "0 to 0.3 eV": 0.34, "0 to 1.5 eV": 0.32}, "shares_at_the_fermi_level_percent": {"Co 3d": 49, "Si 3p": 22, "Lu 5d": 20, "the rest": 8}, "states_at_the_fermi_level_per_eV_per_atom_of_its_element": {"Lu 5d": 0.35, "Lu 4f": 0.003, "Co 3d": 0.58, "Si 3p": 0.16}}, "ground_state": {"method": "r²SCAN", "program": "our DFT code", "energy_above_hull_meV_per_atom": 0, "magnetic_order": "ferromagnetic", "kind_of_order_is_decided_in_this_method": false}, "notes_on_the_results": {"notes": ["Within 1.5 eV of the Fermi level the density of states, per eV and atom and averaged over about 0.1 eV, is highest (1.34) at the lower end of that range. Within 1.5 eV of the Fermi level it is lowest (0.28) at +1.30 eV.", "The remaining notes are on the crystal's structure and ground state.", "The crystal's relaxation began in space group Ibam with 20 atoms in the primitive cell, and didn't keep that symmetry.", "The magnetic order is undecided, since an order that lay near or below parallel spins in rougher runs has no final run on this structure."]}, "run_times": {"this_property": ["Our DFT code, r²SCAN single point with density of states (40 atoms, 100 k-points, 567-point k-mesh for the density of states, spin-polarised): 37 min on 16 vCPUs (Intel Xeon)."]}}